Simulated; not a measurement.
{"formula": "RhAgSn4", "space_group": "I4/mcm", "property": "Bader charges", "method": {"name": "r²SCAN, with Bader's analysis of the density", "program": "our DFT code", "known_error": "In our tests on over 100 crystals, our DFT code's and VASP's mean charges of an element differed by 0.01 e in the median, and by about 0.3 e at most, in perchlorates, where our DFT code's match a calculation with all the electrons."}, "notes": ["A Bader charge is not an oxidation state: in a salt it's usually smaller, and in an alloy it also counts how the atoms share the space.", "Our own script averages the atoms' charges, and gives any maximum of the density on a bond between two like atoms of a non-metal or metalloid to those atoms.", "Electrons between the atoms, as in an electride, count as an atom's unless the density has a maximum there.", "The values leave out spin–orbit coupling.", "The remaining notes are on the crystal's structure and ground state.", "r²SCAN puts grey tin, the reference for Sn, about 0.1 eV per atom too far below white tin, the metal (against the real difference in Mehl et al., arXiv:2010.07168). So a metal's formation energy can be about 0.1 eV too high for each Sn atom, as our fit to measured intermetallics also finds, with a wide scatter. That changes its energy above the hull only where elemental Sn is a competing phase."], "values": {"mean_charges_e": {"Rh": -0.8, "Ag": -0.14, "Sn": 0.24}, "mean_basin_volumes_Å3": {"Rh": 19.2, "Ag": 19.2, "Sn": 23.0}}, "structure": {"cell": {"a": 6.712, "c": 11.57}, "sites": [["Rh", "4a", 0, 0, 0.25], ["Ag", "4c", 0, 0, 0], ["Sn", "16l", 0.1575, 0.6575, 0.1384]], "relaxed_in": "r²SCAN", "starting_structure": "a calculated one, made by putting other elements into a structure from the Materials Project or the Crystallography Open Database and relaxing it with the learned potential PET-OMat"}, "ground_state": {"method": "r²SCAN", "program": "our DFT code", "energy_above_hull_meV_per_atom": 75, "magnetic_order": "none"}, "run_times": {"this_property": ["Our DFT code, r²SCAN single point with Bader charges (12 atoms, 432 k-points): 36 s on 4 vCPUs (AMD EPYC)."]}}